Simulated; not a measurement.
{"formula": "ScInGe", "space_group": "Cmcm", "property": "relaxed structure and formation energy", "method": {"name": "r²SCAN", "program": "dft", "known_error": "On alloys and other crystals with few anions or none in our tests, it missed measured formation enthalpies by 0.05 eV per atom and volumes by 1.5% on average. Its competing phases and elements may have used any of our builds. Put on one zero, their energies agreed within 0.13 meV per atom in nine of ten, but about one magnetic run in fifty ended in another state."}, "notes": ["The hull is built from a list of measured and predicted phases of these elements, in the same method. Most of those were relaxed by a learned potential and then loosely by DFT, which in a few left the potential's cell as it was.", "In our tests the cohesive energies of 22 transition metals missed by 0.4 eV per atom on average, and a compound carries its elements' errors in proportion.", "The states at the Fermi level are averaged over about 0.1 eV.", "The formation energy is relative to hcp Sc (ferromagnetic in r²SCAN, unlike the real metal; the moments lower that metal by about 40 meV per Sc atom), tetragonal In and diamond Ge.", "Our list of phases has no other structure of this formula, so none was compared."], "values": {"formation_energy_eV_per_atom": -0.463, "energy_above_hull_meV_per_atom": 133, "cohesive_energy_eV_per_atom": 3.9, "band_gap_eV": 0.0, "states_at_fermi_level_per_eV_per_atom": 0.33, "unenhanced_sommerfeld_coefficient_mJ_per_K2_per_mol_of_atoms": 0.77, "density_g_per_cm3": 6.18, "volume_Å3_per_atom": 20.8, "magnetic_order": "none", "dimensions_of_bonding": 3, "is_polar": false, "nearest_neighbours_Å": {"Sc–Ge": 2.79, "In–In": 2.87}, "neighbours": {"Sc": "5 Ge (2 at 2.79, 2 at 2.89 and 1 at 3.36 Å) and 4 In at 3.15 Å", "In": "2 In at 2.87 Å, 4 Ge at 2.94 Å and 4 Sc at 3.15 Å", "Ge": "5 Sc (2 at 2.79, 2 at 2.89 and 1 at 3.36 Å) and 4 In at 2.94 Å"}, "shortest_distances_of_other_pairs_Å": {"Sc–Sc": 3.84}, "lowest_mixture_of_other_formulas": [{"formula": "ScGe", "space_group": "Cmcm", "share_of_atoms": 0.667, "formation_energy_eV_per_atom": -0.895, "structure_is_from": "the Materials Project"}, {"formula": "In", "share_of_atoms": 0.333}], "energy_above_that_mixture_meV_per_atom": 133}, "structure": {"cell": {"a": 4.173, "b": 10.431, "c": 5.734}, "sites": [["Sc", "4c", 0, 0.3206, 0.25], ["In", "4a", 0, 0, 0], ["Ge", "4c", 0, 0.6428, 0.25]], "relaxed_in": "r²SCAN", "before_relaxation": {"source": "a guess, made by putting other elements into a known structure and scaling its cell", "space_group": "Cmcm", "cell": {"a": 4.095, "b": 10.413, "c": 5.767}, "sites": [["Sc", "4c", 0, 0.3122, 0.25], ["In", "4a", 0, 0, 0], ["Ge", "4c", 0, 0.6146, 0.25]]}}, "notes_on_the_results": {"notes": ["DFT reaches this structure both by itself and after a learned potential has taken the relaxation's first steps. No distortion of lower symmetry was looked for, except any that an order of spins or orbitals brings, so the crystal may be unstable against one.", "The relaxed crystal is itself among the listed phases, one built by analogy with a form of ScAlGe.", "No lower state came from starting with parallel spins."]}, "run_times": {"relaxation_and_ground_state": ["The learned potential PET-MAD, first guess at the structure, which DFT may not use (6 atoms): 13 s on 4 vCPUs (AMD EPYC).", "r²SCAN single point, 6 runs (6 atoms): from 8 s (240 k-points, light settings) to 16 s (756 k-points) on 4 vCPUs (AMD EPYC), summing to 71 s.", "r²SCAN relaxation, 2 runs (6 atoms): 14 s (120 k-points, 6 steps) and 20 s (320 k-points, 5 steps) on 4 vCPUs (AMD EPYC).", "r²SCAN single point with band energies (6 atoms, 384 k-points, bands at 301 k-points): 7 s on 16 vCPUs (AMD EPYC).", "Together these used 9.7 vCPU-minutes."]}}